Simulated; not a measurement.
{"formula": "HfZrZnN", "space_group": "Cmcm", "property": "relaxed structure and formation energy", "method": {"name": "r²SCAN", "program": "dft", "known_error": "On compounds other than oxides and halides in our tests, it missed measured formation enthalpies by 0.06 eV per atom and volumes by 1.6% on average. Its competing phases and elements may have used any of our builds. Put on one zero, their energies agreed within 0.13 meV per atom in nine of ten, but about one magnetic run in fifty ended in another state."}, "notes": ["A learned potential took the relaxation's first steps, and DFT finished it. No distortion of lower symmetry was looked for, except any that an order of spins or orbitals brings, so the crystal may be unstable against one.", "The values with spin–orbit coupling rest on a further run, with no atom moved. All the others leave it out.", "The hull is built from a list of measured and predicted phases of these elements, in the same method. Most of those were relaxed by a learned potential and then loosely by DFT, which in a few left the potential's cell as it was.", "In our tests the cohesive energies of 22 transition metals missed by 0.4 eV per atom on average, and a compound carries its elements' errors in proportion.", "The states at the Fermi level are averaged over about 0.1 eV.", "Our list of phases has no other structure of this formula, so none was compared."], "values": {"formation_energy_eV_per_atom": -1.101, "energy_above_hull_meV_per_atom": 69, "cohesive_energy_eV_per_atom": 5.68, "band_gap_eV": 0.0, "states_at_fermi_level_per_eV_per_atom": 0.42, "unenhanced_sommerfeld_coefficient_mJ_per_K2_per_mol_of_atoms": 0.98, "density_g_per_cm3": 9.47, "volume_Å3_per_atom": 15.3, "magnetic_order": "none", "formation_energy_with_spin_orbit_eV_per_atom": -1.1, "band_gap_with_spin_orbit_eV": 0.0, "states_at_fermi_level_with_spin_orbit_per_eV_per_atom": 0.42, "dimensions_of_bonding": 3, "is_polar": false, "nearest_neighbours_Å": {"Hf–N": 2.21, "Zr–N": 2.23, "Zn–Zn": 2.58}, "neighbours": {"Hf": "2 N at 2.21 Å (94° apart), 6 Zn (2 at 2.96 and 4 at 2.98 Å), 5 Zr (1 at 3.14 and 4 at 3.26 Å) and 2 Hf at 3.24 Å", "Zr": "4 N (2 at 2.23 and 2 at 2.30 Å), 1 Zn at 2.91 Å, 6 Zr (4 at 3.08 and 2 at 3.24 Å) and 5 Hf (1 at 3.14 and 4 at 3.26 Å)", "Zn": "4 Zn (2 at 2.58 and 2 at 3.24 Å, the nearest two 119° apart), 1 Zr at 2.91 Å and 6 Hf (2 at 2.96 and 4 at 2.98 Å)", "N": "2 Hf at 2.21 Å and 4 Zr (2 at 2.23 and 2 at 2.30 Å) [NHf₂Zr₄ octahedron, angles 86 to 94°]"}, "lowest_mixture_of_other_formulas": [{"formula": "Zr3Zn3N", "space_group": "Fd-3m", "share_of_atoms": 0.438, "formation_energy_eV_per_atom": -0.849, "structure_is_from": "the Materials Project"}, {"formula": "Hf3ZnN", "space_group": "Cmcm", "share_of_atoms": 0.312, "formation_energy_eV_per_atom": -0.98, "structure_is_from": "the Materials Project"}, {"formula": "HfZrN2", "space_group": "P6_3/mmc", "share_of_atoms": 0.25, "formation_energy_eV_per_atom": -1.97, "structure_is_from": "Alexandria"}], "energy_above_that_mixture_meV_per_atom": 69}, "structure": {"cell": {"a": 3.236, "b": 17.052, "c": 4.437}, "sites": [["Hf", "4c", 0, 0.1066, 0.25], ["Zr", "4c", 0, 0.2908, 0.25], ["Zn", "4c", 0, 0.4614, 0.25], ["N", "4c", 0, 0.6952, 0.25]], "relaxed_in": "r²SCAN", "before_relaxation": {"source": "a calculated one, made by putting other elements into a structure from the Materials Project or the Crystallography Open Database and relaxing it with the learned potential PET-OMat", "space_group": "Cmcm", "cell": {"a": 3.242, "b": 16.982, "c": 4.494}, "sites": [["Hf", "4c", 0, 0.1062, 0.25], ["Zr", "4c", 0, 0.289, 0.25], ["Zn", "4c", 0, 0.4591, 0.25], ["N", "4c", 0, 0.6949, 0.25]]}}, "notes_on_the_results": {"notes": ["Through its 4 N, Zr shares edges with 4 Zr, and corners with 4 Zr (Zr–N–Zr 90 to 168°). That count leaves out Hf and Zn.", "The formation energy is relative to hcp Hf, ω-Zr (lower in r²SCAN than its usual form), hcp Zn and N₂ molecules.", "No lower state came from starting with parallel or opposed spins."]}, "run_times": {"relaxation_and_ground_state": ["r²SCAN single point, 9 runs (8 atoms): from 16 s (80 k-points, spin-polarised) to 43 s (336 k-points, spin-polarised, light settings) on 4 vCPUs (Intel Xeon), summing to 3.9 min.", "r²SCAN single point, 4 runs (16 atoms, spin-polarised, light settings): from 11 s (168 k-points) to 40 s (192 k-points) on 16 vCPUs, summing to 93 s.", "r²SCAN relaxation, 2 runs (8 atoms): 9 s (336 k-points, 6 steps) and 9 s (825 k-points, 4 steps) on 16 vCPUs (AMD EPYC).", "r²SCAN single point with band energies (8 atoms, 384 k-points, bands at 292 k-points): 5 s on 16 vCPUs (AMD EPYC).", "r²SCAN single point with density of states (8 atoms, 189 k-points, 1,512-point k-mesh for the density of states): 4 s on 16 vCPUs (AMD EPYC).", "r²SCAN+SOC single point with density of states (8 atoms, 189 k-points, 1,512-point k-mesh for the density of states): 26 s on 16 vCPUs (AMD EPYC).", "Together these used 54 vCPU-minutes."]}}